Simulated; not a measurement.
{"formula": "Ba3Bi2RuO9", "space_group": "P-1", "property": "magnetic ordering temperature, exchange couplings and magnons", "method": {"name": "r²SCAN fit to collinear orders' energies, with a classical Monte Carlo", "program": "The DFT code and UppASD 6.0.2", "known_error": "On insulators in our tests, it came within a quarter of the measured ordering temperature for 8 of 17, and was mostly too high."}, "notes": ["These values belong to the calculated collinear order, which may well not be the real one, and another order would have others.", "The couplings are from the energies of collinear orders, with the relaxed crystal held. 21 runs were made, in cells of up to 60 atoms. The k-meshes have 24 to 45 points.", "The model leaves out anisotropy, which can hold a collinear order against a small gain.", "The Curie–Weiss temperature is much rougher than an ordering temperature, and can have the wrong sign where couplings compete.", "A coupling's neighbours are the number of such pairs that an atom of its first site has, on average.", "With the same couplings, quantum spins S would have mean-field and Curie–Weiss temperatures (S + 1)/S times as large as these classical ones.", "The values leave out spin–orbit coupling.", "The remaining notes are on the crystal's structure and ground state.", "With spin–orbit coupling a gap in r²SCAN is usually too narrow, so it needn't be nearer the real one than the gap without.", "The magnetic orders were compared without spin–orbit coupling, which is strong on Ru, and can change which is lowest.", "r²SCAN can choose the wrong magnetic order, or give one to a crystal that really has none."], "caution": "Some of these results are doubtful; see the notes after them.", "values": {"neel_temperature_K": null, "mean_field_temperature_K": null, "curie_weiss_temperature_K": -69, "model_keeps_the_order": false, "magnon_bandwidth_meV": null, "mean_spins_with_what_they_induce_μB": {"Ru": 3.0}, "chief_couplings": [{"pair": "Ru–Ru", "distance_Å": 6.02, "neighbours": 2, "spins": "parallel", "J_meV": -2.4}, {"pair": "Ru–Ru", "distance_Å": 6.02, "neighbours": 1, "spins": "opposed", "J_meV": -2.31}, {"pair": "Ru–Ru", "distance_Å": 6.05, "neighbours": 1, "spins": "opposed", "J_meV": -1.77}, {"pair": "Ru–Ru", "distance_Å": 6.08, "neighbours": 1, "spins": "opposed", "J_meV": -2.76}, {"pair": "Ru–Ru", "distance_Å": 6.08, "neighbours": 1, "spins": "opposed", "J_meV": -2.58}, {"pair": "Ru–Ru", "distance_Å": 6.08, "neighbours": 1, "spins": "opposed", "J_meV": -1.98}, {"pair": "Ru–Ru", "distance_Å": 8.53, "neighbours": 1, "spins": "opposed", "J_meV": -0.89}, {"pair": "Ru–Ru", "distance_Å": 8.6, "neighbours": 2, "spins": "parallel", "J_meV": -0.39}]}, "structure": {"cell": {"a": 6.026, "b": 8.602, "c": 10.51, "alpha": 65.68, "beta": 72.88, "gamma": 89.48}, "sites": [["Ba", "2i", 0.1787, 0.4173, 0.6565], ["Ba", "2i", 0.1741, 0.9297, 0.6578], ["Ba", "2i", 0.5003, 0.7616, 0.0049], ["Bi", "1a", 0, 0, 0], ["Bi", "1c", 0, 0.5, 0], ["Bi", "2i", 0.3282, 0.3303, 0.33], ["Ru", "2i", 0.3315, 0.8344, 0.3331], ["O", "2i", 0.0079, 0.7533, 0.4647], ["O", "2i", -0.0298, 0.7296, 0.0241], ["O", "2i", 0.088, 0.3913, 0.1974], ["O", "2i", 0.212, 0.9284, 0.1623], ["O", "2i", 0.3534, 0.6139, 0.3196], ["O", "2i", 0.3469, 0.0761, 0.8065], ["O", "2i", 0.3076, 0.0579, 0.3511], ["O", "2i", 0.3571, 0.5844, 0.8732], ["O", "2i", 0.4543, 0.7465, 0.4989]], "relaxed_in": "r²SCAN", "starting_structure": "a calculated one from the Materials Project"}, "ground_state": {"method": "r²SCAN", "program": "dft", "energy_above_hull_meV_per_atom": 2, "magnetic_order": "antiferromagnetic"}, "notes_on_the_results": {"notes": ["They are fitted to E = −Σ J e·e over pairs of unit vectors, so a positive J favours parallel spins. There are 8 couplings, out to 8.6 Å, which take in those of longer bonds. The fit has no separate term for one bond within that reach, at 8.54 Å, so its coupling is either missing or taken in by others. The fit misses the energies by 0.04 meV per spin, where those energies span 12 meV per spin.", "All of one atom's couplings add up to: Ru +6.72 meV. In such a sum each counts as positive where it favours this order. In the model, parallel spins lie 12 meV per spin above this order, with the structure held.", "Cooled in UppASD, the model ends in a spiral or canted state, 0.69 meV per spin below this order. That gain is 16.9% of the cooled state's energy. In that state the Ru–Ru pairs at 6.02 Å that are parallel in this order have a mean cosine of −0.22, and the Ru–Ru pairs at 6.08 Å that are opposed in this order have a mean cosine of −0.60.", "In a classical Monte Carlo (UppASD) the cooled state orders at 14 K, against 31 K in mean field. Since that state isn't the collinear order that was calculated, neither of its temperatures is given as a value.", "The remaining notes are on the crystal's structure and ground state.", "Without a U, the gap in r²SCAN of a compound with moments on an open d shell can be several times too narrow."]}, "run_times": {"this_property": ["r²SCAN single point, 21 runs (spin-polarised): from 25 s (30 atoms, 45 k-points) to 50 s (60 atoms, 24 k-points) on 16 vCPUs (AMD EPYC), summing to 15 min.", "UppASD, classical Heisenberg Monte Carlo temperature scan with the model's ground state (2 spins and 10 couplings per cell, supercells of some thousands of spins): 3.0 min on 16 vCPUs (Intel Xeon).", "Together these used 4.7 vCPU-hours."]}}